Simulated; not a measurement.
{"formula": "K2PaF7", "space_group": "C2/c", "property": "band gap", "method": {"name": "HSE06, without phonons or spin–orbit coupling, but for the values that name the coupling", "program": "dft", "known_error": "In our three tests on gaps that end in an empty f level, HSE06 without spin–orbit coupling lay 0 to 1.1 eV above the measured optical gap."}, "notes": ["The change that spin–orbit coupling makes to the gap is from HSE06 made self-consistent with it.", "Coordinates of k are in the reciprocal axes of the conventional cell.", "The remaining notes are on the crystal's structure and ground state.", "Few compounds of Pa have been made, so a missing competing phase is likelier than usual."], "structure": {"cell": {"a": 13.697, "b": 6.71, "c": 8.14, "beta": 125.32}, "sites": [["K", "8f", 0.1758, 0.008, 0.2479], ["Pa", "4e", 0, 0.5243, 0.25], ["F", "4e", 0, 0.8516, 0.25], ["F", "8f", 0.0766, 0.3647, 0.068], ["F", "8f", 0.1142, 0.2768, 0.4342], ["F", "8f", 0.1783, 0.3828, 0.8539]], "relaxed_in": "r²SCAN", "starting_structure": "a measured one from the Crystallography Open Database"}, "values": {"band_gap_eV": 6.36, "gap_type": "direct", "valence_top_at": "zone-boundary point k = (1, 0, 0)", "conduction_bottom_at": "zone-boundary point k = (1, 0, 0)", "least_direct_gap_eV": 6.36, "band_gap_with_spin_orbit_eV": 6.0, "least_direct_gap_with_spin_orbit_eV": 6.0}, "ground_state": {"method": "r²SCAN", "program": "dft", "energy_above_hull_meV_per_atom": 0, "band_gap_eV": 4.63, "band_gap_with_spin_orbit_eV": 4.31, "magnetic_order": "none"}, "notes_on_the_results": {"notes": ["The conduction bands are as low at the zone-boundary point k = (0.5, 0.5, 0), to within 0.01 eV."]}, "run_times": {"this_property": ["HSE06 single point with band energies, 2 runs (20 atoms): 74 s (16 k-points, bands at 3 k-points) and 2.3 min (3×3×3 k-mesh, bands at 9 k-points) on 16 vCPUs (AMD EPYC).", "HSE06+SOC single point with band energies (20 atoms, 16 k-points, bands at 3 k-points): 3.8 min on 32 vCPUs (AMD EPYC).", "Together these used 2.9 vCPU-hours."]}}